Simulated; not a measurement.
{"formula": "Mn2(SO4)3", "space_group": "C2/c", "property": "effective masses", "method": {"name": "r²SCAN+U without spin–orbit coupling or phonons, as the bare bands' conductivity masses, averaged over each edge's carriers at 300 K", "program": "The DFT code and BoltzTraP2 26.3.1"}, "notes": ["A carrier's mass is the harmonic mean over directions.", "The distance to the next band is the least at one k-point, among the states within 0.1 eV of the edge.", "A density-of-states mass is that of one band with both spins which would hold as many carriers.", "The moments are held in their order, which a real crystal may have lost at 300 K. Another order, even of nearly the same energy, can halve or double a heavy mass.", "These masses can depend strongly on the U, and with the same U two codes differed by a quarter in one of our tests. Real carriers in such a crystal may hop as small polarons, which are left out.", "Coordinates of k are in the reciprocal axes of the conventional cell.", "The remaining notes are on the crystal's structure and ground state.", "In our tests on oxides, the gap in r²SCAN with a U missed measured ones by 0.5 eV on average, and was about as often too wide as too narrow.", "r²SCAN+U can choose the wrong magnetic order, or give one to a crystal that really has none."], "caution": "Some of these results are doubtful; see the notes after them.", "values": {"electron_mass_mₑ": 1.8, "electron_masses_by_direction_mₑ": {"at 14° from the normal to the bc plane": 0.76, "along b": 3.5, "at 14° from c": 15}, "electron_density_of_states_mass_mₑ": 1.9, "effective_density_of_conduction_states_at_300_K_per_cm3": 6.7e+19, "conduction_bottom_at": "zone-boundary point k = (1, 0, 0)", "distance_to_the_next_conduction_band_of_its_spin_eV": 0.14, "distance_to_the_conduction_bottom_of_the_other_spin_eV": 2.49, "hole_mass_mₑ": 12, "hole_masses_by_direction_mₑ": {"at 9° from c": 5.9, "at 9° from the normal to the bc plane": 25, "along b": 27}, "hole_density_of_states_mass_mₑ": 6.1, "effective_density_of_valence_states_at_300_K_per_cm3": 3.8e+20, "valence_top_at": "zone-boundary point k = (1, 0, 0)", "distance_to_the_next_valence_band_of_its_spin_eV": 0.0, "distance_to_the_valence_top_of_the_other_spin_eV": 0.21}, "structure": {"cell": {"a": 13.095, "b": 8.308, "c": 9.038, "beta": 120.29}, "sites": [["Mn", "8f", 0.1183, 0.2501, 0.0386], ["S", "4e", 0, 0.0288, 0.25], ["S", "8f", 0.1455, 0.3933, 0.6616], ["O", "8f", 0.02, 0.367, 0.6191], ["O", "8f", 0.0573, 0.1248, 0.1782], ["O", "8f", 0.0936, 0.0747, 0.8853], ["O", "8f", 0.1712, 0.3277, 0.5393], ["O", "8f", 0.1689, 0.4292, 0.1915], ["O", "8f", 0.2175, 0.3244, 0.8399]], "relaxed_in": "r²SCAN+U (U = 1.7 eV on Mn)", "starting_structure": "a calculated one from the Alexandria database"}, "ground_state": {"method": "r²SCAN+U", "program": "dft", "energy_above_hull_meV_per_atom": 42, "magnetic_order": "ferromagnetic"}, "notes_on_the_results": {"notes": ["The gap of these bands, 1.40 eV, is well under HSE06's, 2.84, but HSE06 can overstate the gaps of such compounds, so either may be the nearer.", "The remaining notes are on the crystal's structure and ground state.", "The crystal lies 42 meV per atom above another structure of this formula, one from the Materials Project in space group P2_1/c.", "The gap depends on the magnetic order: on the k-points of the final runs in r²SCAN+U, an order with opposed spins at +3.0 meV per Mn has a gap about 0.4 eV wider than the given order's."], "on_the_method": {"known_error": "We have no test on magnets or on bands as narrow as its holes', whose masses depend strongly on the functional and the U, and whose real carriers often hop as small polarons."}}, "run_times": {"this_property": ["r²SCAN+U single point with band energies, 7 runs (34 atoms, 96 k-points, spin-polarised): from 56 s (bands at 37 k-points) to 2.9 min (bands at 160 k-points) on 16 vCPUs, summing to 12 min.", "BoltzTraP2, band interpolation and Boltzmann transport (34 atoms, 22 bands, 526 irreducible k-points): 8 s on 4 vCPUs (AMD EPYC).", "Together these used 3.2 vCPU-hours."]}}